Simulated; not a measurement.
{"formula": "KEuSiS4", "space_group": "P2_1", "property": "relaxed structure and ground state", "method": {"name": "RPBE", "program": "dft", "in_general": "The crystal is relaxed with density functional theory in a plane-wave PAW code, using RPBE, a GGA functional, with spin. DFT starts from a learned potential's guess (PET-MAD or PET-OMat) where that lies near the starting structure, and from the starting structure too where the guess goes far. A few collinear magnetic orders are tried wherever a moment survives, and the relaxation keeps the starting symmetry unless such an order lowers it. All this is at 0 K, for perfectly ordered crystals, without zero-point energy, spin–orbit coupling, a Hubbard U or long-range dispersion forces.", "caveats": ["The ground state's runs didn't search the filling of the open d or f shell, so a state of lower energy, perhaps with a gap, may have been missed."]}, "notes": ["Eu's 4f electrons are in the valence. Functionals often place such levels poorly, and we haven't tested RPBE on them."], "caution": "Some of these results are doubtful; see the notes after them.", "structure": {"cell": {"a": 6.751, "b": 6.915, "c": 8.97, "beta": 106.36}, "sites": [["K", "2a", 0.2304, 0, 0.4321], ["Eu", "2a", 0.2682, 0.0334, 0.9468], ["Si", "2a", 0.2756, 0.4823, 0.1748], ["S", "2a", 0.0843, 0.4262, 0.9436], ["S", "2a", 0.0821, 0.4822, 0.3254], ["S", "2a", 0.4926, 0.7605, 0.7776], ["S", "2a", 0.4545, 0.7435, 0.1959]], "relaxed_in": "RPBE", "starting_structure": "a measured one from the Crystallography Open Database", "before_relaxation": {"space_group": "P2_1", "cell": {"a": 6.426, "b": 6.582, "c": 8.566, "beta": 107.83}, "sites": [["K", "2a", 0.2251, 0, 0.434], ["Eu", "2a", 0.2701, 0.02, 0.9493], ["Si", "2a", 0.2835, 0.4871, 0.18], ["S", "2a", 0.0858, 0.441, 0.9343], ["S", "2a", 0.0884, 0.4863, 0.3355], ["S", "2a", 0.4795, 0.751, 0.7733], ["S", "2a", 0.4811, 0.7504, 0.2095]]}}, "values": {"volume_Å3_per_atom": 28.7, "density_g_per_cm3": 2.87, "formation_energy_eV_per_atom": -1.243, "band_gap_eV": 0.0, "magnetic_order": "ferromagnetic", "net_spin_moment_μB_per_formula_unit": 6.0, "largest_atomic_spin_moment_μB": 6.41}, "measured": ["Measured at 170 K: a = 6.426 Å, b = 6.582 Å, c = 8.566 Å and β = 107.83° (Evenson and Dorhout, Inorganic Chemistry, 2001; COD 4319634). The relaxed volume is 16.5% larger. In the measured cell, the relaxed fractional coordinates put every atom within 0.18 Å of its measured place."], "notes_on_the_results": {"notes": ["Relaxed KEuSiS₄: space group P2_1, 14 atoms in the primitive cell, 28.70 Å³ per atom, 2.87 g/cm³", "Neighbours: K has 8 S at 3.42 to 3.81 Å [1 more S at 4.54 Å]. Eu has 7 S at 2.90 to 3.07 Å. Si has 4 S (1 at 2.13 and 3 at 2.15 Å) [SiS₄ tetrahedron, angles 103 to 115°]. S1 has 1 Si at 2.15 Å, 2 Eu at 2.92 and 2.98 Å and 1 K at 3.48 Å. S2 has 1 Si at 2.13 Å, 1 Eu at 2.90 Å and 3 K (1 at 3.43, 1 at 3.53 and 1 at 3.77 Å). S3 and S4 have 1 Si at 2.15 Å, 2 Eu at 2.93 to 3.07 Å and 2 K at 3.42 to 3.81 Å. The shortest Eu–Si distance is 3.54 Å.", "Formation energy: −1.243 eV per atom, from bcc K (space group Im-3m), hcp Eu (space group P6_3/mmc, ferromagnetic in RPBE; RPBE puts this form 24 meV per atom lower than bcc Eu), Si (space group Fd-3m) and orthorhombic S₈ (space group Fddd).", "Magnetism: undecided, since the lowest states are too close to rank with confidence. One has opposed spins and no net moment, and the results here are for another, which is ferromagnetic, with a net moment of 6.00 μB per formula unit (μ₀M = 0.348 T). The moments within atomic spheres, whose radii are about 0.4 of each atom's shortest bond and so grow with it, are Eu 6.41, S1 −0.09, S2 −0.07, S3 −0.07, S4 −0.08 μB.", "This is the lowest state found from 11 collinear starts. On the structure relaxed from parallel spins, rougher runs with fewer k-points give the states these energies in meV per Eu, by the share of Eu–Eu pairs that are opposed: parallel, 0; none at 4.58 Å, none at 6.75 Å and all at 8.54 Å, +0.4; 1/4 at 4.58 Å, half at 6.75 Å and 1/4 at 8.54 Å, +9.3; half at 4.58 Å, none at 6.75 Å and half at 8.54 Å, +10.7; all at 4.58 Å, all at 6.75 Å and none at 8.54 Å, +14.1. With the full k-points, and relaxed only where that promised a gain, the best other state lies 0.4 meV per Eu higher. The list leaves out further states, from +14.7 up.", "Band gap (RPBE): none, so it is a metal. The density of states at the Fermi level, averaged over about 0.1 eV, is 0.61 per eV per atom. Its spin polarisation is 100%, in favour of the majority spin. It is a half-metal: the minority spin has a gap of 3.75 eV, with the Fermi level 0.25 eV above the gap's lower edge."]}, "run_times": {"this_calculation": ["RPBE single point (14 atoms, 24 k-points, spin-polarised): 26 s on 4 vCPUs (Intel Xeon).", "RPBE single point, 18 runs (spin-polarised): from 8 s (14 atoms, 96 k-points, light settings) to 1.9 min (14 atoms, 240 k-points) on 16 vCPUs, summing to 9.7 min.", "RPBE relaxation (14 atoms, 120 k-points, spin-polarised, 7 steps): 2.2 min on 16 vCPUs (Intel Xeon).", "RPBE single point with band energies, 2 runs (14 atoms, 240 k-points, spin-polarised): 63 s (bands at 70 k-points) and 67 s (bands at 182 k-points) on 16 vCPUs (AMD EPYC).", "Together these used 3.8 vCPU-hours."]}}